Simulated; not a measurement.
{"formula": "WRh5", "space_group": "Cmmm", "property": "optical response and colour of a metal", "method": {"name": "r²SCAN", "program": "dft", "known_error": "In our tests on 21 metals, its reflectance near 633 nm missed the measured one by 4 percentage points in the median, but by 19 to 28 in copper, TiN and AuAl₂, and in an earlier test by 38 in VN."}, "notes": ["The spectrum is that of independent particles, without local fields or spin–orbit coupling. The free electrons' damping isn't calculated, but taken as 0.1 eV. The transitions between bands are smeared by 0.1 eV, and their lifetimes, which would smooth peaks and dips, are left out.", "A reflectance is a flat surface's at normal incidence, and the colour is that of its mirror reflection in daylight. They and ε are means over polarisations. The film is free-standing and has that mean ε, and the sunlight is AM1.5G. The sphere is far smaller than the wavelength, and a value for a range is a mean over photon energy. The dip is the lowest clear local minimum from 390 to 750 nm, and its place is only rough.", "The lowest plasmon is taken as the first energy at which ε₁ rises through zero with an ε₂ under 2, or under 5 if that zero is sharp. The strongest peak of energy loss can lie far higher. Over 8 eV ε₁ often grazes zero, so the plasmon can be many eV wide, and another zero could have counted. Its energy hasn't been tested against measurement."], "structure": {"cell": {"a": 3.832, "b": 11.38, "c": 3.854}, "sites": [["W", "2a", 0, 0, 0], ["Rh", "2c", 0.5, 0, 0.5], ["Rh", "4i", 0, 0.3402, 0], ["Rh", "4j", 0, 0.1651, 0.5]], "relaxed_in": "r²SCAN", "starting_structure": "a calculated one from the Alexandria database"}, "values": {"unscreened_plasma_energy_of_free_electrons_eV": 5.42, "least_unscreened_plasma_energy_over_polarisations_eV": 4.63, "polarisation_of_plasmon_and_onset": "along c", "lowest_plasmon_eV": 9.67, "interband_onset_eV": null, "reflectance_percent": {"450 nm": 70, "550 nm": 72, "633 nm": 72, "650 nm": 72}, "permittivity_at_633_nm": {"ε1": -15, "ε2": 47}, "dip_in_reflectance": {"wavelength_nm": 390, "reflectance_percent": 70}, "interband_ε2": {"0.5 eV": 148, "0.75 eV": 104, "1 eV": 82, "1.25 eV": 65, "1.5 eV": 62, "2 eV": 46, "3 eV": 26, "5 eV": 6.7}, "plasmonic_quality_−ε1/ε2_at_633_nm": 0.33, "colour_CIELAB": {"L*": 88, "a*": 0, "b*": 1, "C*": 1}, "sunlight_absorbed_by_an_opaque_piece_percent": 27, "daylight_through_a_10_nm_film_percent": 8, "width_of_hyperbolic_range_eV": 0.0, "absorption_of_a_small_sphere_in_water_um2_per_um3": {"400 to 700 nm": 6.8, "700 to 1350 nm": 2.2}, "mean_interband_ε2_from_800_to_2500_nm": 88}, "ground_state": {"method": "r²SCAN", "program": "dft", "energy_above_hull_meV_per_atom": 0, "magnetic_order": "none"}, "notes_on_the_results": {"notes": ["The free electrons' plasma energy is 5.42 eV (5.5 along a, 4.6 along b and 6.0 along c). The plasmon is given for light polarised along c, where the crystal conducts best. With the transitions between bands, the lowest plasmon lies at 9.67 eV, where that polarisation's ε₁ rises through zero and ε₂, with the free electrons' part, is 1.5.", "For light polarised along c, the ε₂ of the transitions between bands is already over 1 at 0.3 eV, the lowest energy that is looked at, so no onset is given. A clear window, in which it stays under 1 just above the plasmon, is looked for only where the plasmon lies under 5 eV.", "The absorption of a small sphere of it in water has no strong, clear peak between 0.5 and 5 eV, but rises to 49 μm² per μm³ by 5 eV. The sphere's plasmon needs ε₁ near −3.5 and a small ε₂.", "From 0.41 eV to 0.88 eV, ε₁ is negative for one polarisation and positive for another, and that is the widest of several such stretches. But to count as hyperbolic it has to be larger in size than ε₂ in both, and no such range is 0.05 eV wide. Within that stretch it comes nearest at 0.53 eV, where ε is −53 + 161i along a, 30 + 145i along b and −135 + 176i along c."]}, "run_times": {"this_property": ["r²SCAN single point with independent-particle optics (6 atoms, 672 k-points, 336-point k-mesh for the optics, 109 bands, k·p interpolation between the k-points): 80 s on 4 vCPUs (AMD EPYC)."]}}